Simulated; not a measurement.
{"formula": "Fe2NiAl", "space_group": "Immm", "property": "electric field gradients and quadrupole couplings", "method": {"name": "r²SCAN", "program": "our DFT code", "known_error": "In our tests on 74 crystals, none a known magnet or with a U, 83 quadrupole couplings lay typically 10% from the measured ones, but small ones can be far off, and in four salts with nearly degenerate d orbitals Fe's Mössbauer splittings were mostly 1.6 to 3 times too large."}, "notes": ["The gradients are for atoms at rest. Vzz is the tensor's principal value of largest size. A coupling is the size of eQVzz/h, for the isotope's tabulated quadrupole moment Q (Stone, IAEA, INDC(NDS)-0833, 2021).", "The gradient at Ni is less sure than the known error says. In our repeats of gradients over 0.3 × 10²¹ V/m² that passed our other checks, our DFT code's and VASP's sizes differed by over a quarter at 17 of 48 sites of Ni and 12 of 44 of Ir, against 4% of all others.", "The gradients are those of the magnetic state, whose order, uneven filling of the orbitals or slight distortion can give a site a gradient or an asymmetry that the structure's symmetry forbids. Where it makes a site's atoms differ, the largest is given. An NQR line leaves out the hyperfine field of that order, which would split it.", "The remaining notes are on the crystal's structure and ground state.", "r²SCAN puts the magnetic metals Cr, Fe and Co too low in energy beside many of their compounds, so one that has been made can seem unstable, most of all where that element is among its competing phases.", "r²SCAN can give a metal moments that are too large, or that the real one lacks, and can choose the wrong order."], "caution": "Some of these results are doubtful; see the notes after them.", "values": {"sites": {"Fe": {"Vzz_1e21_V_per_m2": 4.89, "asymmetry": 0.13}, "Ni": {"Vzz_1e21_V_per_m2": -1.9, "asymmetry": 0.35, "isotope": "61Ni", "quadrupole_coupling_size_MHz": 7.43, "highest_NQR_line_MHz": 3.79}, "Al": {"Vzz_1e21_V_per_m2": 0.84, "asymmetry": 0.29, "Vzz_axis": "along a", "isotope": "27Al", "quadrupole_coupling_size_MHz": 2.98, "highest_NQR_line_MHz": 0.88}}}, "structure": {"cell": {"a": 2.957, "b": 3.917, "c": 8.18}, "sites": [["Fe", "4i", 0, 0, 0.2443], ["Ni", "2b", 0, 0.5, 0.5], ["Al", "2d", 0.5, 0, 0.5]], "relaxed_in": "r²SCAN", "starting_structure": "a calculated one from the Alexandria database"}, "ground_state": {"method": "r²SCAN", "program": "our DFT code", "energy_above_hull_meV_per_atom": 75, "magnetic_order": "ferromagnetic"}, "notes_on_the_results": {"notes": ["By Löwdin's projections, Al's p orbital along the axis of Vzz holds 0.82 electrons, and the two across it 0.97 each on average. These counts move charge from anions to cations, so they compare only between sites with like neighbours, and to about 0.03 electron. In our tests an imbalance of under 0.2 electron followed the gradient poorly.", "At Fe and Ni, a coarser mesh of k-points may change the gradient by up to a quarter, or by 0.04 × 10²¹ V/m² where it is small.", "The remaining notes are on the crystal's structure and ground state.", "Another structure of this formula, one from OQMD in space group F-43m, lies 26 meV per atom below the crystal."]}, "run_times": {"this_property": ["Our DFT code, r²SCAN single point with electric field gradients, 2 runs (4 atoms, spin-polarised): 74 s (9,000 k-points) and 5.9 min (24,000 k-points) on 16 vCPUs (Intel Xeon).", "Our DFT code, r²SCAN single point (4 atoms, 4,608 k-points, spin-polarised): 51 s on 16 vCPUs (Intel Xeon).", "Together these used 2.1 vCPU-hours."]}}